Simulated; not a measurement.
{"formula": "Sc3Au4Zn2", "space_group": "C2/m", "property": "Bader charges", "method": {"name": "r²SCAN, with Bader's analysis of the density", "program": "our DFT code", "known_error": "In our tests on over 100 crystals, our DFT code's and VASP's mean charges of an element differed by 0.01 e in the median, and by about 0.3 e at most, in perchlorates, where our DFT code's match a calculation with all the electrons."}, "notes": ["Sites are numbered by element in the order of the structure's list, and are given only where an element's atoms differ by 0.05 e or more.", "A Bader charge is not an oxidation state: in a salt it's usually smaller, and in an alloy it also counts how the atoms share the space.", "Our own script averages the atoms' charges, and gives any maximum of the density on a bond between two like atoms of a non-metal or metalloid to those atoms.", "Electrons between the atoms, as in an electride, count as an atom's unless the density has a maximum there.", "The values leave out spin–orbit coupling."], "values": {"mean_charges_e": {"Sc": 1.67, "Au": -1.29, "Zn": 0.08}, "charges_of_unlike_sites_e": {"Au1": -1.33, "Au2": -1.25}, "mean_basin_volumes_Å3": {"Sc": 10.9, "Au": 25.1, "Zn": 15.4}}, "structure": {"cell": {"a": 8.376, "b": 4.693, "c": 8.474, "beta": 99.64}, "sites": [["Sc", "2a", 0, 0, 0], ["Sc", "4i", 0.3715, 0, 0.2583], ["Au", "4i", 0.0503, 0, 0.3388], ["Au", "4i", 0.3123, 0, 0.9177], ["Zn", "4i", 0.2716, 0, 0.5971]], "relaxed_in": "r²SCAN", "starting_structure": "a calculated one from the Alexandria database"}, "ground_state": {"method": "r²SCAN", "program": "our DFT code", "energy_above_hull_meV_per_atom": 49, "magnetic_order": "none"}, "notes_on_the_results": {"notes": ["The remaining notes are on the crystal's structure and ground state.", "Another structure of this formula, one built by analogy with a form of Y₃Au₄Zn₂, in space group Amm2, lies 18 meV per atom below the crystal."]}, "run_times": {"this_property": ["Our DFT code, r²SCAN single point with Bader charges (9 atoms, 576 k-points): 25 s on 16 vCPUs (Intel Xeon)."]}}